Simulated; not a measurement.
{"subject": "Diffusion of one Ir adatom at a close-packed step of Fe(110)", "series": ["Adatoms at a close-packed step of Fe(110), in which the adatom changes", "Ir adatoms at a close-packed step of metals' bcc (110) faces, in which the substrate's metal changes"], "substrate": "The cell has Fe₈₀ and one adatom, in 9.91 × 10.70 Å at 90°, and is 24.0 Å high. It was cut from the bcc crystal (a = 2.861 Å in RPBE), with close-packed rows along x, and its lowest 40 atoms are held. The slab is the vicinal (5 4 1) face, whose straight steps have no kinks and lie only four or five rows apart. In RPBE the slab's moments of over 0.3 μB are all parallel. The clean slab was relaxed in each semilocal method, also from one random shake, which found nothing lower by over 0.02 eV. No other reconstruction was tried, whatever the real face does.", "method": {"RPBE": "Plane-wave PAW in the DFT code, with a cutoff of 420 eV (the middle of a smooth one), 3 × 3 k-points centred on Γ, Gaussian smearing of 0.15 eV extrapolated to zero, and a dipole correction. Spin is collinear, with a free moment. Each site and saddle is converged to 0.03 eV/Å on DFT's own forces, and each saddle's DFT curvature along its path is negative or nearly zero, unless a doubt says otherwise. Forces had an SCF tolerance of 1e-6 eV an atom, which is looser than the default. Each energy had the default, and the program's search for lower electronic states. In a magnetic slab that search keeps the order of the slab's moments.", "r²SCAN+rVV10": "Converged in the same way at its own lattice constant (-0.2%), with a cutoff of 570 eV. RPBE's points didn't give its barriers, so it had a search of its own, from those paths.", "search": "The learned potential PET-OMat-S v1.0.0, corrected to this case's 97 RPBE points, proposed the structures. From 20 unlike places it found 4 sites and traced 5 paths between sites, and 2 exchanges with one surface atom, of which DFT followed the lowest if it came within about 0.6 eV of the hops. Every energy here is DFT's, but which sites a saddle joins, and the stability of each point in other directions, rest on that corrected potential.", "left_out": "The energies have no zero-point or thermal part, and no spin–orbit coupling. The cell is neutral, and the surface has no defects but those named."}, "known_errors": ["Against 5 measured barriers along steps, r²SCAN+rVV10's median error is 35% (0.27 eV), and against 10 measured Ehrlich–Schwoebel barriers it is 0.15 eV (120% of their mean size), with 0.68 eV the worst. PBEsol's are 39% and 136%, and RPBE's 30% and 98%. Always guessing the median measured value would err by 18% and 0.05 eV (44%), so both miss our marks. It was noticed afterwards that one measured descent probably counts from a trap at the step's brink. Counted so, r²SCAN+rVV10's median error falls to 0.10 eV (85%), which still misses. Real steps have kinks, at which descent can be easier. On flat faces, mostly of metals, r²SCAN+rVV10's barriers have a median error of 26% against 87 measurements, which misses our mark of 20%.", "Against 26 measured adsorption energies of metal atoms, nearly all on metals, r²SCAN+rVV10's median error is 26% (0.53 eV; always guessing the measured median gives 15%), and it binds too strongly in 21. That misses our mark of 10%.", "A harder search from other starts, begun on another potential, was made for 7 random cases of this sort (1 slower one had not ended, and may do worse). It changed none of 27 barriers by over 0.03 eV, and 1 more had a value in only one of the searches. Rearranged structures are only met by chance, and it met one over 0.1 eV below the usual search's lowest in none of those cases.", "In 4 random cases at steps, one more layer with a finer k-mesh and more vacuum changed barriers by a mean of 0.02 eV (4% of their mean size) and at most 0.05 eV, and adsorption energies by a mean of 0.01 eV (1% or less of their mean size) and at most 0.01 eV. It changed one case's Ehrlich–Schwoebel barriers by more, from +0.09 to -0.06 eV by a hop, and from -0.07 to -0.16 by exchange. Wider terraces weren't tried. "], "meanings": "An adsorption energy is from the clean slab and the free atom, and is negative where the atom binds. The terrace's hop runs along the step, between the first and second rows behind the edge's own. A barrier for descending counts from the lowest site at the brink, or from the terrace's if the brink has none. An Ehrlich–Schwoebel barrier is the descent's saddle less that of the terrace's hop. In an exchange the adatom takes the place of an atom of the edge, and pushes it out to the step's foot. Exchange on the terrace and along the foot isn't covered, though on some (100) faces it is the terrace's easier move.", "doubts": ["Some of these results are doubtful; see the notes after them."], "energies_eV": {"barrier for hopping on the terrace": {"RPBE": 0.411, "r²SCAN+rVV10": 0.492}, "barrier for hopping along the step's foot": {"RPBE": 0.46, "r²SCAN+rVV10": 0.489}, "barrier for descending by a hop": {"RPBE": 1.577, "r²SCAN+rVV10": 1.971}, "Ehrlich–Schwoebel barrier, by a hop": {"RPBE": 1.334, "r²SCAN+rVV10": 1.791}, "barrier for descending by exchange": {"RPBE": 0.197, "r²SCAN+rVV10": 0.062}, "Ehrlich–Schwoebel barrier, by exchange": {"RPBE": -0.046, "r²SCAN+rVV10": -0.118}, "energy at the step's foot, from the terrace": {"RPBE": -0.522, "r²SCAN+rVV10": -0.578}, "adsorption energy at the step's foot": {"RPBE": -6.417, "r²SCAN+rVV10": -7.535}, "adsorption energy in the rearranged structure": {"RPBE": -6.72}}, "sites_and_saddles_in_RPBE": {"terrace site": {"nearest_neighbours_A": "1 Fe at 2.35, 1 Fe at 2.36, 1 Fe at 2.57, 1 Fe at 2.58", "distance_beyond_the_edge's_row_A": -3.49, "height_over_the_edge's_row_A": 1.78, "most_displaced_atom_of_the_slab": "Fe, by 0.13 Å", "adatom's_Bader_charge_e": -0.68, "adatom's_Hirshfeld_moment_muB_along_the_top_layer's": 1.06, "change_in_the_work_function_eV": -0.09, "atoms_around_the_adatom_A": "Ir 0.00 0.00 0.00; Fe 0.88 0.89 -1.99; Fe -0.88 -1.59 -1.51; Fe -1.64 0.82 -1.80; Fe 1.63 -1.45 -1.38; Fe -0.02 -0.69 -3.70; Fe -0.02 3.16 -2.27; Fe 3.31 0.82 -1.89; Fe -3.31 -1.48 -1.45; Fe 0.12 -3.81 -1.07"}, "saddle on the terrace": {"energy_over_the_terrace_site_eV": 0.411, "nearest_neighbours_A": "1 Fe at 2.30, 1 Fe at 2.31", "distance_beyond_the_edge's_row_A": -3.49, "height_over_the_edge's_row_A": 1.83, "most_displaced_atom_of_the_slab": "Fe, by 0.18 Å", "adatom's_Bader_charge_e": -0.65, "adatom's_Hirshfeld_moment_muB_along_the_top_layer's": 1.09, "change_in_the_work_function_eV": -0.09, "adatom's_rough_share_of_the_motion_along_the_path": 0.96, "atoms_around_the_adatom_A": "Ir 0.00 0.00 0.00; Fe -0.49 0.89 -2.07; Fe 0.50 -1.63 -1.57; Fe -1.95 -1.42 -1.39; Fe 1.96 0.78 -1.82; Fe -2.93 0.84 -1.94; Fe 2.93 -1.52 -1.48; Fe 1.23 -0.69 -3.75; Fe -1.26 -0.70 -3.75; Fe 1.21 3.12 -2.34; Fe -1.08 -3.77 -1.16; Fe -1.28 3.19 -2.33"}, "site at the brink": {"energy_over_the_terrace_site_eV": 0.168, "nearest_neighbours_A": "1 Fe at 2.35, 1 Fe at 2.37, 1 Fe at 2.57, 1 Fe at 2.60", "distance_beyond_the_edge's_row_A": -1.08, "height_over_the_edge's_row_A": 1.75, "most_displaced_atom_of_the_slab": "Fe, by 0.18 Å", "adatom's_Bader_charge_e": -0.71, "adatom's_Hirshfeld_moment_muB_along_the_top_layer's": 1.06, "change_in_the_work_function_eV": 0.01, "atoms_around_the_adatom_A": "Ir 0.00 0.00 0.00; Fe 0.80 0.97 -1.98; Fe -0.88 -1.55 -1.56; Fe 1.64 -1.35 -1.44; Fe -1.70 0.86 -1.78; Fe -0.10 -0.62 -3.70; Fe 3.24 0.89 -1.87; Fe -3.31 -1.40 -1.51; Fe -0.11 3.22 -2.33"}, "saddle of the descent by a hop": {"energy_over_the_terrace_site_eV": 1.745, "nearest_neighbours_A": "1 Fe at 2.26, 1 Fe at 2.30", "distance_beyond_the_edge's_row_A": 0.82, "height_over_the_edge's_row_A": 1.58, "most_displaced_atom_of_the_slab": "Fe, by 0.14 Å", "adatom's_Bader_charge_e": -0.51, "adatom's_Hirshfeld_moment_muB_along_the_top_layer's": 1.09, "change_in_the_work_function_eV": 0.08, "adatom's_rough_share_of_the_motion_along_the_path": 0.91, "atoms_around_the_adatom_A": "Ir 0.00 0.00 0.00; Fe -1.25 0.57 -1.80; Fe 1.38 0.54 -1.75; Fe 0.39 2.81 -2.03; Fe 0.30 -1.03 -3.34; Fe -3.64 0.50 -1.69; Fe -2.12 2.83 -2.09; Fe -0.43 1.30 -3.90; Fe 3.78 0.48 -1.68; Fe -2.19 -1.03 -3.40"}, "saddle of the descent by exchange": {"energy_over_the_terrace_site_eV": 0.365, "nearest_neighbours_A": "1 Fe at 2.39, 1 Fe at 2.42, 1 Fe at 2.47, 1 Fe at 2.54", "distance_beyond_the_edge's_row_A": -0.89, "height_over_the_edge's_row_A": 1.55, "most_displaced_atom_of_the_slab": "Fe, by 0.86 Å", "adatom's_Bader_charge_e": -0.76, "adatom's_Hirshfeld_moment_muB_along_the_top_layer's": 1.16, "change_in_the_work_function_eV": 0.01, "adatom's_rough_share_of_the_motion_along_the_path": 0.21, "atoms_around_the_adatom_A": "Ir 0.00 0.00 0.00; Fe -0.63 -2.00 -1.15; Fe 1.05 1.24 -1.79; Fe -1.48 1.02 -1.70; Fe 1.85 -1.13 -1.31; Fe 0.10 -0.42 -3.45; Fe -3.01 -1.15 -1.35; Fe 3.47 1.11 -1.71; Fe 0.11 3.46 -2.17; Fe 0.89 -2.71 -3.04"}, "site at the step's foot": {"energy_over_the_terrace_site_eV": -0.522, "nearest_neighbours_A": "1 Fe at 2.38, 1 Fe at 2.49, 1 Fe at 2.52, 1 Fe at 2.61, 1 Fe at 2.70, 1 Fe at 2.80", "distance_beyond_the_edge's_row_A": 2.28, "height_over_the_edge's_row_A": -0.09, "most_displaced_atom_of_the_slab": "Fe, by 0.15 Å", "adatom's_Bader_charge_e": -0.78, "adatom's_Hirshfeld_moment_muB_along_the_top_layer's": 1.08, "change_in_the_work_function_eV": 0.06, "atoms_around_the_adatom_A": "Ir 0.00 0.00 0.00; Fe 0.64 0.76 -2.16; Fe -1.05 -1.60 -1.60; Fe -0.92 2.32 -0.30; Fe 1.45 -1.55 -1.51; Fe 1.55 2.19 -0.34; Fe -1.88 0.71 -1.96; Fe 3.10 0.72 -2.03; Fe -0.20 -0.79 -3.84; Fe -0.18 3.05 -2.52; Fe -0.17 -3.86 -1.14; Fe -3.39 2.26 -0.32; Fe -3.50 -1.55 -1.55"}, "saddle along the step's foot": {"energy_over_the_terrace_site_eV": -0.062, "nearest_neighbours_A": "1 Fe at 2.38, 1 Fe at 2.40, 1 Fe at 2.43, 1 Fe at 2.74", "distance_beyond_the_edge's_row_A": 2.24, "height_over_the_edge's_row_A": -0.05, "most_displaced_atom_of_the_slab": "Fe, by 0.18 Å", "adatom's_Bader_charge_e": -0.75, "adatom's_Hirshfeld_moment_muB_along_the_top_layer's": 1.06, "change_in_the_work_function_eV": 0.06, "adatom's_rough_share_of_the_motion_along_the_path": 0.9, "atoms_around_the_adatom_A": "Ir 0.00 0.00 0.00; Fe -0.69 0.72 -2.16; Fe 0.25 -1.68 -1.70; Fe 0.39 2.38 -0.31; Fe 1.80 0.67 -1.96; Fe -2.06 2.13 -0.34; Fe -2.20 -1.55 -1.52; Fe 2.71 -1.61 -1.56; Fe 2.85 2.24 -0.34; Fe -3.15 0.69 -2.07; Fe 1.09 3.00 -2.55; Fe 1.06 -0.82 -3.86; Fe -1.40 3.02 -2.54"}, "rearranged structure": {"energy_over_the_terrace_site_eV": -0.825, "nearest_neighbours_A": "1 Fe at 2.48, 1 Fe at 2.50, 1 Fe at 2.51, 1 Fe at 2.53, 1 Fe at 2.54, 1 Fe at 2.72, 1 Fe at 2.73, 1 Fe at 2.84, 1 Fe at 2.91", "distance_beyond_the_edge's_row_A": 0.03, "height_over_the_edge's_row_A": 0.0, "most_displaced_atom_of_the_slab": "Fe, by 2.77 Å, with its neighbours 1 Fe at 2.33, 1 Fe at 2.49, 1 Fe at 2.50, 1 Fe at 2.64, 1 Ir at 2.73, 1 Fe at 2.78 Å", "adatom's_Bader_charge_e": -0.94, "adatom's_Hirshfeld_moment_muB_along_the_top_layer's": 0.75, "change_in_the_work_function_eV": 0.02, "atoms_around_the_adatom_A": "Ir 0.00 0.00 0.00; Fe 0.77 0.82 -2.21; Fe 2.50 0.05 0.04; Fe -2.50 0.09 0.04; Fe -0.95 -1.49 -1.80; Fe -0.89 2.35 -0.37; Fe 1.52 -1.52 -1.66; Fe -1.57 -2.21 0.33; Fe 1.60 2.32 -0.38; Fe -1.74 0.83 -2.18; Fe -0.12 -3.77 -1.23; Fe 3.23 0.80 -2.16; Fe -0.09 -0.71 -3.97; Fe -0.09 3.12 -2.60; Fe -3.44 -1.52 -1.61; Fe -3.38 2.36 -0.39"}}, "clean_surface": {"work_function_eV": {"RPBE": 4.31, "r²SCAN+rVV10": 4.61}, "largest_Hirshfeld_moment_of_an_atom_muB": {"RPBE": 3.01, "r²SCAN+rVV10": 3.13}}, "free_atom": {"moment_muB": {"RPBE": 3.0, "r²SCAN+rVV10": 3.0}}, "notes_on_the_results": {"doubts": ["The search in RPBE ended with a site or path that DFT hadn't converged and that might change a barrier."]}, "run_times": ["r²SCAN+rVV10 relaxation of a bulk metal in the DFT code (1 atoms): 10 s on 8 vCPUs (AMD EPYC).", "r²SCAN+rVV10 relaxation of a clean slab (80 atoms): 50 s on one H100.", "RPBE relaxation of a bulk metal in the DFT code (1 atoms): 7 s on 8 vCPUs (AMD EPYC).", "RPBE relaxation of a clean slab, 2 runs (80 atoms): 13 to 34 s each on one H100.", "search for sites and paths on the learned potential PET-OMat-S v1.0.0 (81 atoms): 268 s on 8 vCPUs (AMD EPYC).", "RPBE single points that steer the search in the DFT code, 7 runs (81 atoms): 11 to 24 s each on one H100.", "search for sites and paths on the learned potential PET-OMat-S v1.0.0, corrected to the DFT points so far, 13 runs (81 atoms): 97 to 8,082 s each on 8 vCPUs (AMD EPYC, Intel Xeon).", "RPBE points that settle a minimum, and its search for lower states, in the DFT code, 4 runs (81 atoms): 35 to 105 s each on one H100.", "RPBE points that settle a saddle, and its search for lower states, in the DFT code, 6 runs (81 atoms): 53 to 173 s each on one H100.", "RPBE single point of a clean slab, with the search for lower states, in the DFT code (80 atoms): 22 s on one H100.", "RPBE states of a free atom in the DFT code (1 atoms): 49 s on 8 vCPUs (AMD EPYC).", "RPBE single points for the adatom's vibrations in the DFT code, 6 runs (81 atoms): 33 to 42 s each on one H100.", "r²SCAN+rVV10 single point of a clean slab, with the search for lower states, in the DFT code (80 atoms): 34 s on one H100.", "r²SCAN+rVV10 states of a free atom in the DFT code (1 atoms): 242 s on 8 vCPUs (AMD EPYC).", "r²SCAN+rVV10 points that settle a minimum, and its search for lower states, in the DFT code, 7 runs (81 atoms): 48 to 107 s each on one H100.", "r²SCAN+rVV10 points that settle a saddle, and its search for lower states, in the DFT code, 7 runs (81 atoms): 65 to 299 s each on one H100.", "r²SCAN+rVV10 single points that steer the search in the DFT code (81 atoms): 23 s on one H100."]}